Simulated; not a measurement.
{"formula": "MnPS3", "space_group": "C2/m", "property": "vacancy", "of": {"defect": "S vacancy", "site": ["S", "8j", 0.2449, 0.3373, 0.2497], "charge": 0}, "method": {"name": "r²SCAN+rVV10 supercell, relaxed in a fixed cell", "program": "dft", "known_error": "In 25 pure metals the vacancy's energy was 0.3 eV from the measured one on average and up to 1.1 eV off, and five vacancies other than O's in compounds with a gap were 0.2 to 1.1 eV too low; no alloy or metallic compound was checked, and of magnetic compounds only two oxides, whose O vacancies were 0.3 and 0.9 eV too high."}, "notes": ["It is in an antiferromagnetic supercell of 60 atoms that repeats every 10.4 Å.", "In the compound the chemical potential of S is at most its element's, and wherever it is lower, the vacancy costs less by as much.", "Only the neutral defect was calculated, though in a crystal with a gap a charged one may cost less.", "An element's sites are numbered in the order in which the structure lists them.", "The remaining notes are on the crystal's structure and ground state.", "Without a U, the gap in r²SCAN+rVV10 of a compound with moments on an open d shell can be several times too narrow.", "r²SCAN+rVV10 can choose the wrong magnetic order, or give one to a crystal that really has none."], "values": {"formation_energy_with_its_atom_put_in_its_element_eV": 1.46, "the_same_with_no_atom_moved_eV": 1.99, "element_as": "orthorhombic S₈ (space group Fddd)", "change_of_net_moment_muB": 0.0}, "structure": {"cell": {"a": 6.03, "b": 10.45, "c": 6.781, "beta": 107.02}, "sites": [["Mn", "4g", 0, 0.1673, 0], ["P", "4i", 0.4438, 0, 0.8305], ["S", "4i", 0.2558, 0, 0.248], ["S", "8j", 0.2449, 0.3373, 0.2497]], "relaxed_in": "r²SCAN+rVV10", "starting_structure": "a calculated one from the Materials Project"}, "ground_state": {"method": "r²SCAN+rVV10", "program": "dft", "energy_above_hull_meV_per_atom": 0, "magnetic_order": "antiferromagnetic"}, "notes_on_the_results": {"notes": ["Of the sites that DFT relaxed, the cheapest is S2.", "Relaxing moves the nearest atom, P, by 0.26 Å inwards.", "The crystal's gap in r²SCAN+rVV10 is 1.88 eV, and the vacancy leaves no level deep in it, and no free electrons or holes. Its filled levels lie in the valence band or near it, so any electrons that it frees lie that low, which doesn't rule out a deep donor.", "A learned potential (PET-OMat) gave DFT its first guesses, and found no other low minimum by pushing the atoms around this vacancy. Also relaxed: S1, 0.04 eV higher (its largest move is P's 0.29 Å)."]}, "run_times": {"this_property": ["The learned potential PET-OMat, relaxations of a supercell with a vacancy (59 atoms, 2 defect positions): 32 s on 16 vCPUs (Intel Xeon).", "r²SCAN+rVV10 relaxation in a fixed cell, 3 runs (6 k-points, spin-polarised): from 32 s (60 atoms, 5 steps) to 39 s (59 atoms, 5 steps) on 16 vCPUs (AMD EPYC), summing to 1.8 min.", "r²SCAN+rVV10 single point, 5 runs (spin-polarised): from 8 s (10 atoms, 96 k-points) to 48 s (59 atoms, 16 k-points) on 16 vCPUs (AMD EPYC), summing to 2.5 min.", "r²SCAN+rVV10 single point (10 atoms, 36 k-points, spin-polarised): 9 s on 4 vCPUs (AMD EPYC).", "Together these used 77 vCPU-minutes.", "Its runs, timed or not, include those on the perfect crystal, but not any shared ones behind its element's energy."]}}